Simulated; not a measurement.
{"formula": "TlCd3O4", "space_group": "Pmn2_1", "property": "relaxed structure and formation energy", "method": {"name": "r²SCAN", "program": "our DFT code", "known_error": "On oxides and halides in our tests, it missed measured formation enthalpies by 0.07 eV per atom and volumes by 1% on average. Its competing phases and elements may have used any of our builds. Put on one zero, their energies agreed within 0.13 meV per atom in nine of ten, but about one magnetic run in fifty ended in another state."}, "notes": ["A learned potential took the relaxation's first steps, and DFT finished it. No distortion of lower symmetry was looked for, except any that an order of spins or orbitals brings, so the crystal may be unstable against one.", "The values with spin–orbit coupling rest on a further run, with no atom moved. All the others leave it out. In our tests on six compounds, our DFT code and VASP differed by 0.01 eV per atom on average in the coupling's effect on the formation energy.", "The hull is built from a list of measured and predicted phases of these elements, in the same method. Most of those were relaxed by a learned potential and then loosely by DFT, which in a few left the potential's cell as it was.", "Without spin–orbit coupling, which lowers free atoms of Tl, Pb, Bi and Po, the cohesive energy is too high.", "The states at the Fermi level are averaged over about 0.1 eV.", "A label such as Cd1 counts that element's sites, in the structure's order.", "The formation energy is relative to hcp Tl, hcp Cd and O₂ molecules.", "Our list of phases has no other structure of this formula, so none was compared."], "structure": {"cell": {"a": 7.32, "b": 6.338, "c": 5.839}, "sites": [["Tl", "2a", 0, 0.1664, 0], ["Cd", "2a", 0, 0.8321, 0.4999], ["Cd", "4b", 0.2498, 0.3338, 0.4994], ["O", "2a", 0, 0.1657, 0.3884], ["O", "2a", 0, 0.828, 0.8806], ["O", "4b", 0.2467, 0.6645, 0.38]], "relaxed_in": "r²SCAN", "before_relaxation": {"source": "a calculated one from the Alexandria database", "space_group": "Pmn2_1", "cell": {"a": 7.425, "b": 6.431, "c": 5.954}, "sites": [["Tl", "2a", 0, 0.1667, 0], ["Cd", "2a", 0, 0.8322, 0.5003], ["Cd", "4b", 0.2497, 0.3335, 0.4998], ["O", "2a", 0, 0.1656, 0.3862], ["O", "2a", 0, 0.8287, 0.8794], ["O", "4b", 0.2469, 0.6643, 0.3788]]}}, "values": {"formation_energy_eV_per_atom": -1.029, "energy_above_hull_meV_per_atom": 101, "cohesive_energy_eV_per_atom": 3.11, "band_gap_eV": 0.0, "states_at_fermi_level_per_eV_per_atom": 0.24, "unenhanced_sommerfeld_coefficient_mJ_per_K2_per_mol_of_atoms": 0.56, "density_g_per_cm3": 7.42, "volume_Å3_per_atom": 16.93, "magnetic_order": "none", "formation_energy_with_spin_orbit_eV_per_atom": -1.016, "band_gap_with_spin_orbit_eV": 0.0, "states_at_fermi_level_with_spin_orbit_per_eV_per_atom": 0.23, "dimensions_of_bonding": 3, "is_polar": true, "nearest_neighbours_Å": {"Cd–O": 2.21, "Tl–O": 2.25}, "neighbours": {"Tl": "4 O (2 at 2.25, 1 at 2.26 and 1 at 2.27 Å) [TlO₄ tetrahedron]", "Cd1": "4 O (3 at 2.21 and 1 at 2.22 Å) [CdO₄ tetrahedron]", "Cd2": "4 O (3 at 2.21 and 1 at 2.22 Å) [CdO₄ tetrahedron]", "O1": "3 Cd at 2.21 Å and 1 Tl at 2.27 Å", "O2": "3 Cd (2 at 2.21 and 1 at 2.22 Å) and 1 Tl at 2.26 Å", "O3": "3 Cd (2 at 2.21 and 1 at 2.22 Å) and 1 Tl at 2.25 Å"}, "shortest_distances_of_other_pairs_Å": {"Cd–Cd": 3.6, "Tl–Cd": 3.6}, "lowest_mixture_of_other_formulas": [{"formula": "CdO", "space_group": "Fm-3m", "share_of_atoms": 0.75, "formation_energy_eV_per_atom": -1.257, "structure_is_from": "the Materials Project"}, {"formula": "Tl4O3", "space_group": "P2_1/m", "share_of_atoms": 0.146, "formation_energy_eV_per_atom": -0.727, "structure_is_from": "the Materials Project"}, {"formula": "Tl2O3", "space_group": "Ia-3", "share_of_atoms": 0.104, "formation_energy_eV_per_atom": -0.783, "structure_is_from": "the Materials Project"}], "energy_above_that_mixture_meV_per_atom": 101}, "notes_on_the_results": {"notes": ["Through its 4 O, Tl shares corners with 12 Cd. Through its 4 O, each Cd shares corners with 4 Tl and 8 Cd (Cd–O–Cd 109 to 112°).", "The relaxed crystal is itself among the listed phases, one from Alexandria.", "No lower state came from starting with parallel spins.", "Its electrons could fill whole bands, but these overlap the next by at least 1.17 eV."]}, "run_times": {"relaxation_and_ground_state": ["The learned potential PET-MAD, first guess at the structure, which DFT may not use (16 atoms): 8 s on 4 vCPUs (Intel Xeon).", "Our DFT code, r²SCAN single point, 4 runs (16 atoms): from 17 s (72 k-points, light settings) to 40 s (72 k-points, spin-polarised, light settings) on 4 vCPUs (Intel Xeon), summing to 2.0 min.", "Our DFT code, r²SCAN single point (16 atoms, 336 k-points): 12 s on 16 vCPUs (AMD EPYC).", "Our DFT code, r²SCAN relaxation (16 atoms, 150 k-points, 5 steps): 24 s on 16 vCPUs (Intel Xeon).", "Our DFT code, r²SCAN single point with band energies (16 atoms, 160 k-points, bands at 174 k-points): 51 s on 16 vCPUs (Intel Xeon).", "Our DFT code, r²SCAN single point with density of states (16 atoms, 90 k-points, 720-point k-mesh for the density of states): 35 s on 16 vCPUs (Intel Xeon).", "Our DFT code, r²SCAN+SOC single point with density of states (16 atoms, 90 k-points, 720-point k-mesh for the density of states): 2.1 min on 16 vCPUs (Intel Xeon).", "Together these used 75 vCPU-minutes."]}}